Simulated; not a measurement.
{"formula": "MgSnAsP", "space_group": "I2_12_12_1", "property": "point defect", "of": {"defect": "Al on Sn's site"}, "method": {"name": "HSE06 supercell at one k-point, with the atoms held where r²SCAN+rVV10 left them after a search in PBEsol, and corrected for its size", "program": "VASP 6.6.1, with our DFT code for the band gap and the permittivities, and pydefect 0.10.1 for the correction", "known_error": "Only two deep acceptors' levels were checked, which were 0.06 and 0.13 eV deeper than measured."}, "notes": ["Charges from +1 to −1 were calculated, in a supercell of 48 atoms whose images lie 11.1 Å apart. There, at one mean-value k-point, away from Γ, VASP relaxed eight defect structures with PBEsol, and then, with r²SCAN+rVV10, the best at each charge that the defect held. A relaxation stops, often at its first step in the second functional, once it is predicted to gain under 4 meV more in the first or 8 meV in the second, and that gain is counted. One that runs out of steps may have up to 50 meV left. The size correction (after Kumagai and Oba) uses a static permittivity of 10.9 to 11.8 by axis.", "This Al has no valence electron left to give once the defect's charge is −1, so at +1 the further holes are on the host's atoms, some of which may have formed a new bond. Only the nearest neighbours are listed, so longer bonds may be left out.", "The remaining notes are on the crystal's structure and ground state.", "The gap in r²SCAN+rVV10 is typically 20 to 30% too narrow, by our tests."], "caution": "Some of these results are doubtful; see the notes after them.", "structure": {"cell": {"a": 5.934, "b": 6.011, "c": 11.674}, "sites": [["Mg", "4c", 0, 0.25, 0.1169], ["Sn", "4c", 0, 0.25, 0.6235], ["As", "4a", 0.7562, 0, 0.25], ["P", "4b", 0.25, 0.9916, 0]], "relaxed_in": "r²SCAN+rVV10", "starting_structure": "a calculated one from the Open Quantum Materials Database"}, "values": {"host_band_gap_eV": 1.71, "stable_charges": [1, -1], "further_charges_may_be_stable": true, "transition_levels": [{"charges": "+1/-1", "above_valence_band_eV": 0.08, "below_conduction_band_eV": 1.63}]}, "ground_state": {"method": "r²SCAN+rVV10", "program": "our DFT code", "energy_above_hull_meV_per_atom": 3, "magnetic_order": "none"}, "notes_on_the_results": {"notes": ["VASP then ran HSE06 on three of the defect's structures and on the perfect cell, with the atoms held. Those are the states that were stable in r²SCAN or might become so, and the hybrid hasn't tested any other charge. The valence-band top is the perfect cell's highest level, moved by r²SCAN's step from its k-point to the true top, and the gap of 1.7 eV is HSE06's by our DFT code. These values leave out spin–orbit coupling, which narrows the ground state's gap by 0.04 eV.", "As the Fermi level rises through the gap, the defect's charge goes from +1 to −1. (+1/−1) lies 0.08 eV above the valence-band top and 1.63 eV below the conduction-band bottom. It takes more than one electron at once, but there the charge 0 lies 0.04 eV higher by a hydrogen-like estimate, so near that a negative U isn't shown.", "Counting from the valence-band top, the study from r²SCAN+rVV10's energies, in the same gap, has (0/−1) shallow, about 0.042 eV from the valence-band top by a hydrogen-like model.", "At a charge of −1, it has 2 P at 2.38 Å and 2 As at 2.46 Å, where Sn had 2 P at 2.53 Å and 2 As at 2.60 Å. At a charge of +1, it has 2 As at 2.38 Å and 2 P at 2.39 Å, where Sn had 2 P at 2.53 Å and 2 As at 2.60 Å, and lies 0.4 Å off the site, and 2 P atoms have moved 0.9 to 1.0 Å off their sites.", "In HSE06 some of the charge is in a band at a charge of 0, so that state is left out.", "These further numbers aren't settled. A state at a charge of 0 isn't counted, since some of the charge is in a band. If it is counted, then by HSE06's own states, at +1, 0 and −1, (0/−1) lies 0.22 eV above the valence-band top. The energy of so spread a hole depends on the cell. At its one k-point, the perfect crystal's highest filled level lies 0.10 eV below the valence-band top, and the hole gains up to 0.10 eV by exchange with itself.", "A charge of 0 came out stable in r²SCAN, and here its energy is only an estimate, so the level that skips it may be false.", "The level (+1/−1) lies so near the valence-band top that the charge +1 may not be stable."]}, "run_times": {"this_property": ["Our DFT code, r²SCAN single point, 2 runs (8 atoms): 4 s (48 k-points) and 14 s (200 k-points) on 4 vCPUs.", "Our DFT code, r²SCAN single point with band energies, 3 runs (8 atoms): from 5 s (5×5×5 k-mesh, bands at 4 k-points) to 22 s (48 k-points, bands at 76 k-points) on 4 vCPUs, summing to 41 s.", "Our DFT code, HSE06 single point with band energies (8 atoms, 75 k-points, bands at 3 k-points): 69 s on 16 vCPUs (AMD EPYC).", "Our DFT code, r²SCAN DFPT Γ-point phonons, permittivity and Born charges with their ground state (8 atoms, 135 k-points, 540-point k-mesh for the density and further k-points of its own for the field's response): 82 s on 16 vCPUs (AMD EPYC).", "pydefect, finite-size charge corrections, 9 runs: 2 to 3 s each on 4 vCPUs, summing to 19 s.", "Its runs, timed or not, include those on the perfect crystal, and the semilocal search for the defect's structures."]}}